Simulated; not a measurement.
{"property": "capture of carriers at a defect's level", "host": "Hf₀.₅Zr₀.₅O₂ in hafnia's polar orthorhombic form, with Hf and Zr in alternate (001) planes", "formula": "HfZrO4", "space_group": "Pc", "defect": "Ta on a site of Hf next to a vacancy of Zr", "symbol": "Ta_Hf–v_Zr", "level": "(+1/0)", "method": "Every value is calculated by DFT, and not measured, in our plane-wave PAW DFT code. Each is under its method's name: the screened hybrid HSE06; DD-r²SCAN, which is r²SCAN with a share of 1/ε∞ = 0.205 of unscreened exact exchange; the middle-range hybrid HISS; or plain r²SCAN, whose gap is too narrow. The cell has 144 sites, on r²SCAN's lattice, with one mean-value k-point and smooth cutoffs centred on 510 eV (HSE06 and HISS) and 540 eV (DD-r²SCAN and r²SCAN). Each charge's start came from a search of many sites, shapes and spins in r²SCAN and HSE06, on an earlier build. HSE06 relaxed those starts. To find two states that a downhill path joins, one charge's structure is then given the other charge and relaxed. Each method relaxed both states at those spins, and followed each along the line through the minima, with closed shells kept unpolarised. Lower electronic states were searched for at both minima's structures, and not at the other points. The points take a looser SCF tolerance than the default, which moved a test's energy by under 0.2 meV. Where the carrier leaves its orbital on the defect, the difference of the two curves is extended as a straight line. Levels have Kumagai and Oba's correction (Phys. Rev. B 89, 195205), and count from that method's own band edges. The ions beyond the cell are added, as a second vibration that a point charge displaces, to the relaxation energies, Huang–Rhys factors, light, barriers and cross-sections. Cross-sections follow Alkauskas, Yan and Van de Walle (Phys. Rev. B 90, 075202), on each method's anharmonic curves. All take HSE06's electron–phonon coupling with the bands within 26 meV of the edge, uncorrected for the cell's charge, and a point charge's Sommerfeld factor at HSE06's harmonic mean mass. That analysis is by our own code. There is no spin–orbit coupling, dispersion term, vibrational entropy or narrowing of the gap by vibrations.", "lab_check": {"result": "This kind missed most of the marks that were set before it was compared with measurements. Only its levels passed. The figures are HSE06's, mostly for Si, Ge and GaN, and no gate oxide or silicon nitride was checked.", "levels": "Passed in HSE06 and DD-r²SCAN, and missed in the other two. 55 of 57 were found, and missed by 0.13 eV on average (10% of the gap), and by up to 0.67. DD-r²SCAN's missed by 0.13, HISS's by 0.18 and r²SCAN's by 0.28. Differences within a host missed by 0.14 eV, which is 90% of their mean size, though those over 0.2 eV had the right sign in 93% of pairs. The only three in oxides (Ga₂O₃ and ZnO) were all about 0.4 eV too shallow (34 to 71% of their depth). HSE06's gaps of GaN and AlN are 8% too narrow, and the other hybrids' 5 to 16% too wide. Oxides' gaps may be further off.", "relaxation_energies": "Missed. 20 were too large by 0.17 eV on average (53% of the measured mean), as an offset and not a factor, and the other hybrids' were larger still. In GaN about 0.07 eV of that comes from how the measured ones are defined. Changes within a host were good to 28%, and those over 0.1 eV had the right sign in 96% of pairs. Ten phonon energies were 37% too low, largely as they leave out the ions beyond the cell.", "light": "Missed. All 16 energies were too low, by 0.45 eV on average (17%; DD-r²SCAN's missed by 12% and HISS's by 11%) and by up to 1.3 in ZnO, though changes over 0.2 eV within a host all had the right sign. Ten widths in GaN were within 11% on average, but their order was unreliable.", "cross_sections": "Missed badly. 30 of 44 got a value. The 16 that release under three times their relaxation energy were off by a median factor of 10, and by up to 10⁵. The other 14 were off by a median factor of about 6,000, and by up to 10¹⁰ or more, nearly all too low, as were all 7 at attractive centres.", "barriers": "Missed. The cross-sections' own had a value for only 11, which missed by 0.02 eV on average, or as much as their size. Of the 16 classical barriers on the curves, 8 were under 0.1 eV, and the rest were 0.12 to 2.3 eV. So a high barrier or a small cross-section here doesn't show that the real capture is slow."}, "known_error": "A random sample, of 69 levels of 25 defects, was repeated in HSE06 in a cell about twice as large, at one k-point. In gaps over 2 eV the levels moved by 0.3% of the gap on average, the relaxation energies by 1.5% of their mean and the barriers by 5% of theirs. In narrower gaps those were 1.3%, 7% and 27%, the last mostly in a few cases. Cross-sections typically moved under twofold, but at worst by over 10⁵ (in Ge). By the later, fuller set of those repeats, about one in nine distances between the minima, and one in seven Huang–Rhys factors, moved by 10% or more. Searching 26 crossings in all coordinates changed their barriers by about 20% of their mean, and lowered 5 by over 0.1 eV. In a small cell, VASP's HSE06 repeated 172 sums of the two relaxation energies to 0.3% of their mean in the wider gaps, and to 0.5% in the narrower. In one more it ended in another electronic state, and was 55% higher. A barrier that rests on an extended curve is rough. Searching 61 defects again, with three times the random moves, found a lower state at 7 of their 183 stable charges (4%).", "definitions": "Q is the mass-weighted distance along the straight line from the higher charge's minimum (x = 0) to the lower's (x = 1). A charge's relaxation energy is its energy at the other's structure above its own minimum. Its phonon energy is from the cell's curvature along Q about that minimum, and its Huang–Rhys factor counts the phonons in its relaxation. A barrier on the curves is the least classical energy at which the two states meet, with the carrier at its band's edge. Tunnelling or a crossing off the line can make a real activation energy far lower, and a repulsive centre's field adds to it. Marcus's is (released − λ)²/4λ, for the mean relaxation energy λ, where the two are within twofold. A capture is inverted if it releases more than the final charge's relaxation energy. Light's energies are vertical ones, between the level and that band's edge. They're given where they lie in the gap and both charges keep the carrier on the defect, and don't show that it glows. A width is at half height, for a Gaussian. It takes one vibration along the line for all those in the cell, and so is narrower than they would give wherever soft and stiff ones both take part. A cross-section is for direct capture by many phonons alone, into one final structure, and is the coefficient over √(3kT/m), with the density-of-states mass. It leaves out capture through excited or hydrogen-like states, other vibrations, Auger capture and light, so a real one can be far larger. The carrier is taken to be in its band, though many oxides trap holes by themselves. A host's atom between the sites, with an empty site beside it, has sometimes just swung aside by about 1 Å, with its bonds whole. A small v is a vacancy.", "notes_with_values_in_HSE06_unless_they_name_another_method": ["In this host HSE06 traps a hole with no defect, about 0.35 eV from its band's edge. So a defect binds one only by as much as its level is deeper than that.", "Some of these results are doubtful; see the notes after them."], "band_gap_eV": {"HSE06": 5.62, "DD-r²SCAN": 6.33, "HISS": 6.49, "r²SCAN": 4.47}, "level_above_valence_band_eV": {"HSE06": 0.0, "DD-r²SCAN": 1.02, "HISS": 0.3, "r²SCAN": -0.49}, "distance_between_the_minima_u½Å": {"HSE06": 5.64, "DD-r²SCAN": 3.42, "HISS": 5.78, "r²SCAN": 5.61}, "longest_move_of_an_atom_Å": {"HSE06": 1.1, "DD-r²SCAN": 0.16, "HISS": 1.11, "r²SCAN": 1.09}, "part_of_each_relaxation_energy_from_ions_beyond_the_cell_eV": 0.29, "states": [{"charge": 1, "net_spin_μB": 0, "structure_in_HSE06": "One O lies 0.93 Å from a 7-fold site of Zr, with 1 O at 1.21 Å. One Ta lies on a 7-fold site of Hf, with 7 O at 1.91 to 2.28 Å. A 3-fold site of O is empty, 1.37 Å from the O and 3.45 Å from the Ta. Those two atoms are 3.38 Å apart. Of the host's other atoms, these have drawn apart: Zr–O from 2.16 to 2.88 Å.", "relaxation_energy_eV": {"HSE06": 1.03, "DD-r²SCAN": 0.98, "HISS": 1.48, "r²SCAN": 0.38}, "phonon_energy_meV": {"HSE06": 19, "DD-r²SCAN": 27, "HISS": 18, "r²SCAN": 22}, "Huang_Rhys_factor": {"HSE06": 42.0, "DD-r²SCAN": 29.0, "HISS": 71.0, "r²SCAN": 8.0}}, {"charge": 0, "net_spin_μB": 1, "structure_in_HSE06": "One O lies between the sites, with 1 O at 1.31 Å and 1 Hf at 2.40 Å. One Ta lies on a 7-fold site of Hf, with 7 O at 1.88 to 2.30 Å. A 7-fold site of Zr is empty, 1.60 Å from the O and 3.38 Å from the Ta. A 3-fold site of O is empty, 1.07 Å from the O and 4.80 Å from the Ta. The two empty sites are 2.03 Å apart. Those two atoms are 4.08 Å apart.", "relaxation_energy_eV": {"HSE06": 2.04, "DD-r²SCAN": 1.46, "HISS": 2.37, "r²SCAN": 1.62}, "phonon_energy_meV": {"HSE06": 33, "DD-r²SCAN": 31, "HISS": 34, "r²SCAN": 30}, "Huang_Rhys_factor": {"HSE06": 56.0, "DD-r²SCAN": 42.0, "HISS": 65.0, "r²SCAN": 48.0}}], "electron_capture": {"reaction": "Ta_Hf–v_Zr(+1) + e⁻ → Ta_Hf–v_Zr(0)", "centre": "attractive", "energy_released_eV": {"HSE06": 5.62, "DD-r²SCAN": 5.31, "HISS": 6.19, "r²SCAN": 4.96}, "barrier_on_the_curves_eV": {"HSE06": "not found, as the level stops moving", "DD-r²SCAN": "not found, as the level stops moving", "HISS": "not found, as the level stops moving", "r²SCAN": "not found, as the level stops moving"}, "Marcus's_barrier_eV": {"HSE06": "over 2.5", "DD-r²SCAN": "over 2.5", "HISS": 2.37}, "emitted_light_eV": {"HSE06": 3.58, "DD-r²SCAN": 3.85, "HISS": 3.83, "r²SCAN": 3.34}, "its_width_at_0_K_eV": {"HSE06": 0.43, "DD-r²SCAN": 0.56, "HISS": 0.46, "r²SCAN": 0.41}, "absorbed_light_that_frees_the_carrier_eV": {"DD-r²SCAN": 6.3}, "no_cross_section": "The curves give none."}, "hole_capture": {"reaction": "Ta_Hf–v_Zr(0) + h⁺ → Ta_Hf–v_Zr(+1)", "centre": "neutral", "energy_released_eV": {"HSE06": 0.0, "DD-r²SCAN": 1.02, "HISS": 0.3, "r²SCAN": -0.49}, "barrier_rests_on_an_extended_curve_in": "DD-r²SCAN", "barrier_on_the_curves_eV": {"DD-r²SCAN": 0.01}, "Marcus's_barrier_eV": {"HSE06": 0.38, "DD-r²SCAN": 0.01, "HISS": 0.34}, "absorbed_light_that_frees_the_carrier_eV": {"HSE06": 2.03, "DD-r²SCAN": 2.48, "HISS": 2.67, "r²SCAN": 1.13}, "direct_multiphonon_cross_section_at_300_K_cm²": {"HSE06": 3.4e-21, "HISS": 3.9e-20, "r²SCAN": 9.8e-24}, "its_range_among_the_hybrids_in_decades": 1.1, "in_HSE06": {"coupling_eV_per_u½Å": 0.031, "coupling_taken_at": "Ta_Hf–v_Zr(+1)", "Sommerfeld_factor_at_300_K": 1.0, "coefficient_at_300_K_cm³_per_s": 2.5e-14, "cross_section_cm²": {"150 K": "under 1e-24", "450 K": 5.3e-19}, "its_activation_energy_near_300_K_eV": 0.39}}, "agreement_between_methods": {"the_level_lies": {"outside the gap": "HSE06 and r²SCAN", "in the gap's lower half": "DD-r²SCAN and HISS"}, "the_electron's_capture_is": {"inverted": "HSE06, DD-r²SCAN, HISS and r²SCAN"}, "the_hole's_capture_is": {"not inverted": "HSE06, HISS and r²SCAN", "inverted": "DD-r²SCAN"}, "range_of_λ_among_the_hybrids_as_percent_of_its_mean": 45}, "atoms_in_HSE06": {"orbital_that_takes_the_carrier": "By Löwdin's projections at x = 0.5 and one k-point, which can make like atoms differ, it has 39% on O2 (mostly p), 38% on O1 (mostly p) and 7% on O10 (mostly p), and 2% on the half of the atoms that is furthest from the defect.", "bonds_and_near_distances_that_change_most_Å_from_+1_to_0": ["Zr1–O1 3.075 → 2.272", "Hf1–O1 3.164 → 2.384", "Zr1–O2 3.665 → 2.959", "Zr2–O2 2.881 → 3.331", "Hf2–O12 2.369 → 2.238", "O1–O2 1.208 → 1.307"], "columns": "atom | place at x = 0, in Å from the defect's middle | move to x = 1, in Å | moments at x = 0 and 1, in μB | Bader charges likewise", "nearest_atoms": ["O1 | 0.99 -0.16 -0.78 | -0.93 -0.35 -0.47 | 0.00 0.33 | -0.03 -0.52", "Ta1 | -0.72 0.58 2.03 | 0.02 0.00 0.00 | 0.00 0.00 | 3.09 3.08", "O2 | 1.97 -0.67 -1.28 | -0.65 -0.19 0.06 | 0.00 0.57 | -0.20 -0.29", "O3 | 0.85 -0.45 1.66 | 0.03 0.04 0.06 | 0.00 0.00 | -1.21 -1.25", "O4 | 0.13 1.93 0.90 | 0.01 0.01 0.00 | 0.00 0.00 | -1.28 -1.28", "O5 | -1.65 -1.01 1.29 | 0.01 0.00 0.03 | 0.00 0.00 | -1.35 -1.35", "O6 | -2.10 1.54 3.24 | 0.00 0.00 0.00 | 0.00 0.00 | -1.36 -1.37", "O7 | -0.36 -0.35 3.88 | -0.01 0.01 0.04 | 0.00 0.00 | -1.33 -1.34", "O8 | 0.47 1.93 3.31 | 0.00 0.01 0.01 | 0.00 0.00 | -1.36 -1.36", "Zr1 | -1.21 -2.28 -0.44 | 0.03 0.04 -0.03 | 0.00 0.02 | 2.70 2.72", "O9 | -2.35 1.53 0.76 | 0.00 0.01 0.00 | 0.00 0.00 | -1.37 -1.37", "Hf1 | -0.83 0.72 -3.21 | 0.07 -0.03 0.07 | 0.00 0.00 | 2.75 2.77", "O10 | 0.31 1.91 -1.89 | -0.02 0.16 -0.03 | 0.00 0.01 | -1.30 -1.34", "O11 | -2.68 -1.07 -1.26 | -0.08 -0.04 0.03 | 0.00 0.00 | -1.38 -1.37", "O12 | 0.42 -2.94 -1.76 | 0.02 -0.17 -0.05 | 0.00 0.02 | -1.40 -1.38", "Zr2 | 4.30 -2.13 -0.41 | 0.00 0.00 0.01 | 0.00 0.00 | 2.72 2.71", "Hf2 | -0.80 -4.49 -3.07 | 0.01 -0.01 0.00 | 0.00 0.00 | 2.78 2.78"]}, "curves_in_HSE06": {"columns": "x | Q in u½Å | the cell's energy in eV above its own minimum, of Ta_Hf–v_Zr(+1) | of Ta_Hf–v_Zr(0). Brackets mark a point that the curve leaves out, as one charge's electrons are changing their state there or before it, and a dash one that wasn't obtained.", "points": ["-1.03 | -5.83 | 2.574 | (4.842)", "-0.78 | -4.41 | 1.406 | 3.659", "-0.55 | -3.08 | 0.624 | 2.821", "-0.27 | -1.54 | 0.129 | 2.206", "0.00 | 0.00 | 0.000 | 1.751", "0.10 | 0.56 | 0.012 | 1.581", "0.20 | 1.13 | 0.044 | 1.399", "0.30 | 1.69 | 0.092 | 1.201", "0.40 | 2.26 | 0.152 | 0.987", "0.50 | 2.82 | 0.226 | 0.761", "0.60 | 3.38 | 0.312 | 0.536", "0.70 | 3.95 | 0.409 | 0.327", "0.80 | 4.51 | 0.509 | 0.156", "0.90 | 5.08 | 0.615 | 0.041", "1.00 | 5.64 | 0.740 | 0.000", "1.19 | 6.69 | 1.062 | 0.159", "1.36 | 7.67 | (1.495) | 0.604", "1.55 | 8.73 | – | 1.379", "1.76 | 9.95 | – | 2.545"]}, "host_crystal": {"primitive_cell_Å": ["0.0000 5.0511 0.0000", "-0.0077 0.0000 5.0781", "5.2654 0.0000 -0.0080"], "supercell_matrix": [[-2, 1, -1], [1, -2, -1], [-1, -2, 1]], "nearest_image_Å": 12.5, "means_over_directions_in_r²SCAN": {"optical_permittivity": 4.88, "static_permittivity": 23.6, "mean_longitudinal_optical_phonon_meV": 83}, "masses_of_one_band_and_valley_in_HSE06": {"electron": {"density_of_states": 1.8, "harmonic_mean": 1.8}, "hole": {"density_of_states": 2.5, "harmonic_mean": 1.7}}}, "notes_on_the_results": {"notes_with_values_in_HSE06_unless_they_name_another_method": ["This Ta_Hf–v_Zr(+1) lies 1.33 eV above the lowest that was found at that charge, and so is metastable. The level between the two charges' lowest states is at 1.33 eV from the valence band's edge.", "The search for starts, in HSE06 or r²SCAN, met a state a little under its own lowest Ta_Hf–v_Zr(+1), at this charge or another, in which the host had rearranged further or another defect had formed. That state wasn't taken as a start.", "At its own structure Ta_Hf–v_Zr(+1) has a lower electronic state than the one whose values are given: by 0.86 eV in HSE06 (net spin 2 μB), 1.03 eV in HISS (net spin 2 μB) and 0.54 eV in r²SCAN (net spin 2 μB).", "At the other charge's structure Ta_Hf–v_Zr(+1) has a lower electronic state than the one whose values are given: by 0.80 eV in HSE06 (net spin 2 μB), 1.16 eV in HISS (net spin 0 μB) and 0.51 eV in r²SCAN (net spin 2 μB).", "In HSE06 and r²SCAN the level lies outside the gap, so one of the two charges would give up its carrier to a band.", "In HSE06, DD-r²SCAN, HISS and r²SCAN the level stops moving along the line before it reaches the conduction band. An excited state, which an extended curve may follow, or other motions could still take it there, so this doesn't show that electrons are captured slowly.", "In HSE06 and HISS an atom moves by over 0.6 Å, so one straight vibration describes the change only roughly.", "In DD-r²SCAN an atom ended over 0.25 Å from its start, so the values are for another structure than HSE06's.", "In DD-r²SCAN the carrier changes its orbital on the defect between the minima. The curves keep to one orbital, so barriers beyond that change are less sure.", "In r²SCAN a curve has a hump between the minima, so the straight line is a poor path, and its barriers, phonon energies and cross-sections may be far off.", "With no defect, this host traps two holes in HSE06 as an O–O bond, and this level is little deeper than that, if at all. "]}, "run_times": ["HSE06 relaxation and search for lower electronic states in our DFT code, 4 runs (143 atoms): 33 to 68 s each on one H100.", "HSE06 in our DFT code: both charges' relaxations, the points of both curves, and the searches for lower electronic states (143 atoms): 461 s on one H100.", "HSE06 relaxation of the perfect supercell, and band edges in the primitive cell, in our DFT code (144 atoms): 24 s on one H200.", "HSE06 electron–phonon couplings with the band edges in our DFT code (143 atoms): 77 s on one H100.", "DD-r²SCAN in our DFT code: both charges' relaxations, the points of both curves, and the searches for lower electronic states (143 atoms): 527 s on one H100.", "DD-r²SCAN relaxation of the perfect supercell, and band edges in the primitive cell, in our DFT code (144 atoms): 24 s on one H200.", "HISS in our DFT code: both charges' relaxations, the points of both curves, and the searches for lower electronic states (143 atoms): 543 s on one H100.", "HISS relaxation of the perfect supercell, and band edges in the primitive cell, in our DFT code (144 atoms): 34 s on one H200.", "r²SCAN in our DFT code: both charges' relaxations, the points of both curves, and the searches for lower electronic states (143 atoms): 1,902 s on 32 vCPUs (Intel Xeon 6975P-C).", "r²SCAN relaxation of the perfect supercell, and band edges in the primitive cell, in our DFT code (144 atoms): 17 s on 32 vCPUs (AMD EPYC)."]}